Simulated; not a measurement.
{"formula": "ScMgGe", "space_group": "P-62m", "property": "Bader charges", "method": {"name": "r²SCAN, with Bader's analysis of the density", "program": "our DFT code", "known_error": "In our tests on over 100 crystals, our DFT code's and VASP's mean charges of an element differed by 0.01 e in the median, and by about 0.3 e at most, in perchlorates, where our DFT code's match a calculation with all the electrons."}, "notes": ["Sites are numbered by element in the order of the structure's list, and are given only where an element's atoms differ by 0.05 e or more.", "A Bader charge is not an oxidation state: in a salt it's usually smaller, and in an alloy it also counts how the atoms share the space.", "Our own script averages the atoms' charges, and gives any maximum of the density on a bond between two like atoms of a non-metal or metalloid to those atoms.", "Electrons between the atoms, as in an electride, count as an atom's unless the density has a maximum there.", "The remaining notes are on the crystal's structure and ground state.", "r²SCAN can give a metal moments that are too large, or that the real one lacks, and can choose the wrong order."], "values": {"mean_charges_e": {"Sc": 1.4, "Mg": 1.5, "Ge": -2.9}, "charges_of_unlike_sites_e": {"Ge1": -3.17, "Ge2": -2.77}, "mean_basin_volumes_Å3": {"Sc": 13.6, "Mg": 6.5, "Ge": 38.7}}, "structure": {"cell": {"a": 7.101, "c": 4.043}, "sites": [["Sc", "3f", 0.4034, 0, 0], ["Mg", "3g", 0.7452, 0, 0.5], ["Ge", "1a", 0, 0, 0], ["Ge", "2d", "1/3", "2/3", 0.5]], "relaxed_in": "r²SCAN", "starting_structure": "a calculated one from the Alexandria database"}, "ground_state": {"method": "r²SCAN", "program": "our DFT code", "energy_above_hull_meV_per_atom": 62, "magnetic_order": "ferromagnetic"}, "run_times": {"this_property": ["Our DFT code, r²SCAN single point with Bader charges (9 atoms, 588 k-points, spin-polarised): 2.2 min on 4 vCPUs (Intel Xeon)."]}}